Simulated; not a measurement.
{"formula": "SrTe3", "space_group": "P4/mmm", "property": "relaxed structure and formation energy", "method": {"name": "r²SCAN+rVV10", "program": "dft"}, "notes": ["A learned potential took the relaxation's first steps, and DFT finished it. No distortion of lower symmetry was looked for, except any that an order of spins or orbitals brings, so the crystal may be unstable against one.", "The values with spin–orbit coupling rest on a further run, with no atom moved. All the others leave it out.", "The hull is built from a list of measured and predicted phases of these elements, in the same method. Most of those were relaxed by a learned potential and then loosely by DFT, which in a few left the potential's cell as it was.", "The states at the Fermi level are averaged over about 0.1 eV.", "A label such as Te1 counts that element's sites, in the structure's order.", "The formation energy is relative to fcc Sr (ferromagnetic in r²SCAN+rVV10, unlike the real metal; the moments lower that metal by about 8 meV per Sr atom) and trigonal Te."], "values": {"formation_energy_eV_per_atom": -0.923, "energy_above_hull_meV_per_atom": 98, "cohesive_energy_eV_per_atom": 3.29, "band_gap_eV": 0.0, "states_at_fermi_level_per_eV_per_atom": 0.3, "unenhanced_sommerfeld_coefficient_mJ_per_K2_per_mol_of_atoms": 0.72, "density_g_per_cm3": 5.63, "volume_Å3_per_atom": 34.68, "magnetic_order": "none", "formation_energy_with_spin_orbit_eV_per_atom": -0.922, "band_gap_with_spin_orbit_eV": 0.0, "states_at_fermi_level_with_spin_orbit_per_eV_per_atom": 0.3, "dimensions_of_bonding": 3, "is_polar": false, "nearest_neighbours_Å": {"Sr–Te": 3.25, "Te–Te": 3.25}, "neighbours": {"Sr": "6 Te (4 at 3.25 and 2 at 3.29 Å) [SrTe₆ octahedron]", "Te1": "4 Te at 3.25 Å and 2 Sr at 3.29 Å", "Te2": "4 Sr at 3.25 Å and 2 Te at 3.29 Å", "Te3": "6 Te (4 at 3.25 and 2 at 3.29 Å)"}, "lowest_mixture_of_other_formulas": [{"formula": "SrTe", "space_group": "Fm-3m", "share_of_atoms": 0.5, "formation_energy_eV_per_atom": -2.04, "structure_is_from": "the Materials Project"}, {"formula": "Te", "share_of_atoms": 0.5}], "energy_above_that_mixture_meV_per_atom": 98}, "structure": {"cell": {"a": 4.595, "c": 6.572}, "sites": [["Sr", "1a", 0, 0, 0], ["Te", "1b", 0, 0, 0.5], ["Te", "1c", 0.5, 0.5, 0], ["Te", "1d", 0.5, 0.5, 0.5]], "relaxed_in": "r²SCAN+rVV10", "before_relaxation": {"source": "a calculated one from the Alexandria database", "space_group": "P4/mmm", "cell": {"a": 4.622, "c": 6.677}, "sites": [["Sr", "1a", 0, 0, 0], ["Te", "1b", 0, 0, 0.5], ["Te", "1c", 0.5, 0.5, 0], ["Te", "1d", 0.5, 0.5, 0.5]]}}, "notes_on_the_results": {"notes": ["Through its 6 Te, Sr shares edges with 4 Sr, and corners with 6 Sr (Sr–Te–Sr 180°).", "Another structure of this formula, one built by analogy with a form of BaTe₃, in space group P4/mbm, lies 14 meV per atom below the crystal. That structure has a formation energy of −0.937 eV per atom and 32.4 Å³ per atom, and is listed with 8 atoms in its primitive cell. On its own mesh of k-points, that structure's gap is 1.0 eV in r²SCAN+rVV10.", "No moments survive from a start with parallel spins."], "on_the_method": {"known_error": "On compounds with a large volume per atom in our tests, it missed measured formation enthalpies by 0.06 eV per atom and volumes by 1.7% on average. Its competing phases and elements may have used any of our builds. Put on one zero, their energies agreed within 0.13 meV per atom in nine of ten, but about one magnetic run in fifty ended in another state."}}, "run_times": {"relaxation_and_ground_state": ["The learned potential PET-MAD, first guess at the structure, which DFT may not use (4 atoms): 13 s on 4 vCPUs (AMD EPYC).", "r²SCAN+rVV10 single point, 3 runs (4 atoms): from 6 s (256 k-points, light settings) to 8 s (256 k-points, spin-polarised, light settings) on 4 vCPUs (AMD EPYC), summing to 21 s.", "r²SCAN+rVV10 relaxation (4 atoms, 256 k-points, 5 steps): 13 s on 4 vCPUs (AMD EPYC).", "r²SCAN+rVV10 relaxation (4 atoms, 1,400 k-points, 5 steps): 10 s on 16 vCPUs (AMD EPYC).", "r²SCAN+rVV10 single point with band energies (4 atoms, 288 k-points, bands at 157 k-points): 11 s on 4 vCPUs (AMD EPYC).", "r²SCAN+rVV10 single point with density of states (4 atoms, 1,000 k-points): 21 s on 4 vCPUs (AMD EPYC).", "r²SCAN+rVV10+SOC single point with density of states (4 atoms, 1,000 k-points): 16 s on 16 vCPUs (AMD EPYC).", "Together these used 12 vCPU-minutes."]}}